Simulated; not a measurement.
{"formula": "WMoSe4", "space_group": "P-6m2", "property": "point defect", "of": {"defect": "W on Mo's site"}, "method": {"name": "HSE06 supercell at one k-point, with the atoms held where r²SCAN+rVV10 left them after a search in PBEsol, and corrected for its size", "program": "VASP 6.6.1, with our DFT code for the band gap and the permittivities, and pydefect 0.10.1 for the correction", "known_error": "This sort of defect wasn't checked systematically, but donors' levels deeper than 0.1 eV were 0.3 eV from measured ones on average, and anion vacancies' 0.5 eV."}, "notes": ["Charges from +2 to −2 were calculated, in a supercell of 54 atoms whose images lie 9.9 Å apart. There, at one mean-value k-point, away from Γ, VASP relaxed 13 defect structures with PBEsol, and then, with r²SCAN+rVV10, the best at each charge that the defect held. A relaxation stops, often at its first step in the second functional, once it is predicted to gain under 4 meV more in the first or 8 meV in the second, and that gain is counted. One that runs out of steps may have up to 50 meV left. The size correction (after Kumagai and Oba) uses a static permittivity of 6.6 to 15.5 by axis.", "Where W has a partly filled d or f shell, its levels are less sure, since its structures and spins are r²SCAN's, and a hybrid too can misplace such a shell.", "An electron that might trap itself beside it wasn't sought. Only the nearest neighbours are listed, so longer bonds may be left out."], "caution": "The crystal's structure or ground state is in some doubt; see the notes after the results.", "structure": {"cell": {"a": 3.302, "c": 13.122}, "sites": [["W", "1a", 0, 0, 0], ["Mo", "1d", "1/3", "2/3", 0.5], ["Se", "2g", 0, 0, 0.3736], ["Se", "2h", "1/3", "2/3", 0.1269]], "relaxed_in": "r²SCAN+rVV10", "starting_structure": "a calculated one from the Alexandria database"}, "values": {"host_band_gap_eV": 1.42, "stable_charges": [0], "transition_levels": []}, "ground_state": {"method": "r²SCAN+rVV10", "program": "our DFT code", "energy_above_hull_meV_per_atom": 1, "magnetic_order": "none"}, "notes_on_the_results": {"notes": ["VASP then ran HSE06 on one of the defect's structures and on the perfect cell, with the atoms held. Those are the states that were stable in r²SCAN or might become so, and the hybrid hasn't tested any other charge. The valence-band top is the perfect cell's highest level, moved by r²SCAN's step from its k-point to the true top, and the gap of 1.4 eV is HSE06's by our DFT code. These values leave out spin–orbit coupling, which narrows the ground state's gap by 0.06 eV.", "The defect is neutral at every Fermi level, with no level found in the gap. No positive state was found to be stable in the gap. No negative state was found to be stable in the gap.", "Counting from the valence-band top, the study from r²SCAN+rVV10's energies, in the same gap, has no level in the gap.", "At a charge of 0, it has 6 Se at 2.53 Å, where Mo had 6 Se at 2.53 Å.", "The remaining notes are on the crystal's structure and ground state.", "At its size, the gap in r²SCAN+rVV10 is typically 20 to 40% too narrow, by our tests, and can be under half the real one."]}, "run_times": {"this_property": ["Our DFT code, r²SCAN single point, 2 runs (6 atoms): 7 s (98 k-points) and 10 s (363 k-points) on 4 vCPUs (AMD EPYC).", "Our DFT code, r²SCAN single point with band energies, 3 runs (6 atoms): from 7 s (98 k-points, bands at 70 k-points) to 16 s (98 k-points, bands at 18 k-points) on 4 vCPUs, summing to 30 s.", "Our DFT code, HSE06 single point with band energies (6 atoms, 128 k-points, bands at 2 k-points): 35 s on 16 vCPUs (AMD EPYC).", "Our DFT code, r²SCAN DFPT Γ-point phonons, permittivity and Born charges with their ground state (6 atoms, 300 k-points, further k-points of its own for the field's response): 34 s on 16 vCPUs (AMD EPYC).", "pydefect, finite-size charge corrections, 12 runs: 2 to 3 s each on 4 vCPUs (AMD EPYC), summing to 29 s.", "Its runs, timed or not, include those on the perfect crystal, and the semilocal search for the defect's structures."]}}